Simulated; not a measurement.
{"formula": "Cs2BeGeSe4", "space_group": "Fddd", "property": "Bader charges", "method": {"name": "r²SCAN+rVV10, with Bader's analysis of the density", "program": "our DFT code", "known_error": "In our tests on over 100 crystals, our DFT code's and VASP's mean charges of an element differed by 0.01 e in the median, and by about 0.3 e at most, in perchlorates, where our DFT code's match a calculation with all the electrons."}, "notes": ["A Bader charge is not an oxidation state: in a salt it's usually smaller, and in an alloy it also counts how the atoms share the space.", "Our own script averages the atoms' charges, and gives any maximum of the density on a bond between two like atoms of a non-metal or metalloid to those atoms.", "The remaining notes are on the crystal's structure and ground state.", "The gap in r²SCAN+rVV10 is typically 20 to 30% too narrow, by our tests."], "structure": {"origin_choice": 2, "cell": {"a": 5.926, "b": 13.652, "c": 25.255}, "sites": [["Cs", "16g", 0.125, 0.125, 0.3039], ["Be", "8a", 0.125, 0.125, 0.125], ["Ge", "8b", 0.125, 0.125, 0.625], ["Se", "32h", 0.1162, 0.2846, 0.4255]], "relaxed_in": "r²SCAN+rVV10", "starting_structure": "a calculated one from the Alexandria database"}, "values": {"mean_charges_e": {"Cs": 0.82, "Be": 1.63, "Ge": 1.07, "Se": -1.08}, "mean_basin_volumes_Å3": {"Cs": 39.1, "Be": 2.4, "Ge": 14.9, "Se": 39.9}}, "ground_state": {"method": "r²SCAN+rVV10", "program": "our DFT code", "energy_above_hull_meV_per_atom": 7, "magnetic_order": "none"}, "run_times": {"this_property": ["Our DFT code, r²SCAN+rVV10 single point with Bader charges (16 atoms, 80 k-points): 23 s on 16 vCPUs (Intel Xeon)."]}}